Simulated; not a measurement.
{"step": "CHOH* → CH* + OH*", "face": "W(110)", "about": "Part of a network of reactions for the thermal atomic layer deposition of W on itself. The slab was cut from the crystal at rev-vdW-DF2's lattice (a = 3.172 Å), and is 6.7 Å thick, with its lowest 50% of atoms held. In rev-vdW-DF2's tests of this slab with Cl, CO and an adatom, a finer k-mesh than the energies' moved an energy of adsorption by up to 0.04 eV (2.1%), a wider cell (where the site was the same) by 0.010 eV (0.5%), and more held layers by 0.02 eV (0.8%), where the percentages are of those energies' mean size.", "method": "Plane-wave PAW DFT in our DFT code. rev-vdW-DF2 made the structures and vibrations, from starts that learned potentials proposed, and r²SCAN+rVV10, optB88-vdW and RPBE are single points on those structures. optB88-vdW is close kin to rev-vdW-DF2, so their agreement shows little, and RPBE has no dispersion, so it binds large fragments too weakly. A star marks what is adsorbed. Each fragment is alone in its cell on a clean face, where a film that grows is crowded and rough. Energies are electronic, with no zero-point energy unless they say so. The slab is W64, with its lowest 32 atoms held, in a cell of 1.14 nm² by 22.5 Å, with a dipole correction. Its k-mesh is 3×3 for structures and 3×3 for energies, which are extrapolated from a Gaussian smearing of 0.2 eV. Each energy had a search for lower electronic states. rev-vdW-DF2's also tested for a magnet, and the other methods have spin only where it found one. Wavenumbers are with the slab held still, so by the reduced mass the stretch of a bond to one of its atoms is too low, by up to about half where that atom is much the lighter. Reactants and products are each at their lowest found, and apart, from runs that aren't among those timed here. Atoms count as bonded within 1.22 times the sum of their covalent radii plus 0.1 Å, and hollows of different stacking aren't told apart.", "search": "The learned potential PET-MAD began 18 scans and 40 guesses with the bonds half made, and refined the lowest, which it also tried at 24 other places. Another learned potential climbed from 32 copies of the lowest tops. DFT tried 4 of the lowest paths, and a lower one may exist. Moves between sites and conformers are taken to be faster than the step. One calculator jumped between all these structures, which is the likely cause of any warning on its trajectory's energy.", "known_errors": ["Against 15 barriers of small molecules on Ru, Rh, Ir and NiAl, derived from measurements (three are those of functionals that match molecular beams, one of them RPBE), the mean absolute error was 0.41 eV (46% of the mean size) in rev-vdW-DF2, 0.50 (55%) in r²SCAN+rVV10, 0.35 (39%) in optB88-vdW and 0.16 (18%) in RPBE. On average rev-vdW-DF2 put the 7 from the gas 0.56 eV (77%) too low, the 5 splittings on the surface 0.29 eV (31%) too low and the 3 recombinations 0.28 eV (22%) too high. In rev-vdW-DF2, 29 differences between them of over 0.2 eV (0.87 on average) were 58% off, and 86% had the right sign. So rev-vdW-DF2 missed our pass mark (0.2 eV and 25%, with differences under 50% off and 85% right in sign). RPBE met it. Trends between faces are barely tested. No measured case had a halogen, a precursor or a large ligand, or was on Mo or a silicide.", "A random 162 steps were searched again on PET-MAD alone, about three times as hard and from another seed. In rev-vdW-DF2 its top was over 0.1 eV lower (about 14% of a typical barrier) in 24, and that much higher in 11. Only 10 of the lower ones were converged saddles that lead to the products, and those were at most 0.5 eV lower.", "As a test of the program alone, VASP made r²SCAN+rVV10 single points on the same structures for 1099 steps of smaller fragments without spin. Its barriers differed from our DFT code's by a mean 0.004 eV (0.6% of their mean size), and by at most 0.03."], "outcome": "The top is a saddle that was converged on DFT's forces, with a negative curvature along its mode. DFT relaxations from its two sides gave the structures before and after it. Those could stop at 0.05 eV/Å, so either may be a shelf and no true minimum.", "top_above_the_reactants_eV": {"rev-vdW-DF2": 0.04, "r²SCAN+rVV10": 0.05, "optB88-vdW": 0.0, "RPBE": 0.03, "range": "0.05 eV, of values near zero (0.05 eV without RPBE)"}, "reaction_energy_eV": {"rev-vdW-DF2": -2.23, "r²SCAN+rVV10": -2.5, "optB88-vdW": -2.24, "RPBE": -2.12, "range": "0.38 eV, 17% of their mean size (0.27 eV without RPBE)", "signs": "agree"}, "rates": {"about": "By transition-state theory, at kT/h over the highest in free energy of the top and the two sides, with no tunnelling, diffusion or count of equivalent paths. Where two fragments meet, a constant is per site, and is to be multiplied by both coverages. The adsorbate's atoms vibrate harmonically on a rigid slab, with imaginary modes and those under 50 cm⁻¹ raised to that, which understates the entropy of what is loosely bound.", "°C": [200, 300, 400], "forward": {"rev-vdW-DF2_zero_point_change_to_the_top_eV": -0.03, "rev-vdW-DF2_prefactor_over_the_top_at_300_°C_per_s": "9.8e+12", "log10_rate_constant_per_s": {"rev-vdW-DF2": [12.8, 12.9, 13.0], "r²SCAN+rVV10": [12.8, 12.8, 12.9], "optB88-vdW": [13.0, 13.1, 13.1], "RPBE": [13.0, 13.0, 13.1], "range": [0.2, 0.3, 0.2], "range_without_RPBE": [0.2, 0.3, 0.2]}}, "backward": {"rev-vdW-DF2_zero_point_change_to_the_top_eV": -0.01, "rev-vdW-DF2_prefactor_over_the_top_at_300_°C_per_s": "1.4e+13", "log10_rate_constant_per_s": {"rev-vdW-DF2": [-11.0, -6.7, -3.8], "r²SCAN+rVV10": [-13.9, -9.2, -5.8], "optB88-vdW": [-11.0, -6.7, -3.7], "RPBE": [-9.7, -5.7, -2.9], "range": [4.2, 3.5, 2.9], "range_without_RPBE": [2.9, 2.5, 2.1]}}}, "in_rev-vdW-DF2": {"apart": {"CHOH*": "C to 3 W; O to 1 W", "CH*": "C to 4 W", "OH*": "O to 3 W"}, "along_the_path": {"before": {"eV_against_the_top_on_the_structures_mesh": -0.04, "parting_C1–O3_Å": 1.55, "bonded": "C to 3 W; O to 1 W"}, "top": {"eV_against_the_top_on_the_structures_mesh": 0.0, "parting_C1–O3_Å": 1.75, "bonded": "C to 3 W; O to 1 W"}, "after": {"eV_against_the_top_on_the_structures_mesh": -2.0, "parting_C1–O3_Å": 2.93, "bonded": "C to 4 W; O to 2 W"}}, "at_the_top": {"bonds_to_the_slab_Å": {"C1–W(s)": [2.11, 2.14, 2.57], "O3–W(s)": [2.1]}, "own_bonds_Å": {"C1–H2": 1.1, "C1–O3": 1.75, "O3–H4": 0.98}, "bader_charge_e": -0.99, "bader_charges_e": {"C1": -0.6, "H2": 0.07, "O3": -1.01, "H4": 0.55}, "work_function_eV": {"clean": 5.02, "with_it": 4.65}, "d_band_centre_of_the_bonded_atoms_when_clean_eV": 0.0, "largest_move_of_a_slab_atom_Å": 0.11, "wavenumbers_cm-1": "337i 94 165 412 445 498 508 636 836 1054 2976 3524", "structure_Å": "C1 0.00 0.00 1.56; H2 -0.17 0.43 2.56; O3 0.10 -1.67 2.09; H4 -0.62 -1.84 2.73; W(s) -0.48 -2.06 0.11; W(s) -1.42 0.53 0.05; W(s) 1.39 0.54 0.07"}}, "run_times": ["a search for a fragment's poses with the learned potential PET-MAD (68 atoms): 95 s on 16 vCPUs (AMD EPYC).", "a search for a step's saddles with the learned potential PET-MAD (68 atoms): 271 s on 16 vCPUs (AMD EPYC).", "rev-vdW-DF2 search for a saddle and its ends in our DFT code, with the learned potential PET-MAD choosing the steps, 2 runs (68 atoms): 753 to 1,616 s each on 16 vCPUs (AMD EPYC).", "rev-vdW-DF2 relaxation of a slab in our DFT code (64 atoms): 78 s on 16 vCPUs (Intel Xeon).", "rev-vdW-DF2 single point on a slab in our DFT code, with a search for lower electronic states, 3 runs (64 to 68 atoms): 35 to 337 s each on 16 vCPUs (AMD EPYC).", "r²SCAN+rVV10 single point on a slab in our DFT code, with a search for lower electronic states, 2 runs (64 to 68 atoms): 196 to 771 s each on 16 vCPUs (Intel Xeon).", "optB88-vdW single point on a slab in our DFT code, with a search for lower electronic states, 2 runs (64 to 68 atoms): 48 to 75 s each on 16 vCPUs (AMD EPYC).", "RPBE single point on a slab in our DFT code, with a search for lower electronic states, 2 runs (64 to 68 atoms): 36 to 79 s each on 16 vCPUs (AMD EPYC, Intel Xeon).", "searches for saddles and their ends with a learned potential, and not DFT (68 atoms): 6 s on one shared H100.", "rev-vdW-DF2 force constants of an adsorbate by finite differences in our DFT code (68 atoms): 1,993 s on 16 vCPUs (Intel Xeon)."]}